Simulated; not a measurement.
{"formula": "CuCoS2", "space_group": "P2_1/m", "property": "electric field gradients and quadrupole couplings", "method": {"name": "r²SCAN", "program": "dft", "known_error": "In our tests on 74 crystals, 83 quadrupole couplings of various elements lay typically 10% from the measured ones, and within 25% four times in five, though small ones can be far off."}, "notes": ["The gradients are for atoms at rest. Vzz is the tensor's principal value of largest size. A coupling is the size of eQVzz/h, for the isotope's tabulated quadrupole moment Q (Stone, IAEA, INDC(NDS)-0833, 2021). A site's number counts its element's sites in the structure's order.", "The remaining notes are on the crystal's structure and ground state.", "r²SCAN puts Cu's and Ag's filled d levels too high, so such a compound's gap is typically 0.6 to 1.1 eV too narrow, and can close."], "values": {"sites": {"Cu": {"Vzz_1e21_V_per_m2": -9.8, "asymmetry": 0.07, "Vzz_axis": "towards a neighbouring S", "isotope": "63Cu", "quadrupole_coupling_size_MHz": 52.1, "highest_NQR_line_MHz": 26.1}, "Co": {"Vzz_1e21_V_per_m2": 3.47, "asymmetry": 0.03, "isotope": "59Co", "quadrupole_coupling_size_MHz": 35.2, "highest_NQR_line_MHz": 7.55}, "S1": {"Vzz_1e21_V_per_m2": 1.37, "asymmetry": 0.66, "isotope": "33S", "quadrupole_coupling_size_MHz": 2.29, "highest_NQR_line_MHz": 1.23}, "S2": {"Vzz_1e21_V_per_m2": 1.28, "asymmetry": 0.46, "isotope": "33S", "quadrupole_coupling_size_MHz": 2.14, "highest_NQR_line_MHz": 1.11}}}, "structure": {"cell": {"a": 5.817, "b": 3.355, "c": 6.847, "beta": 106.46}, "sites": [["Cu", "2e", 0.1996, 0.25, 0.0021], ["Co", "2e", 0.7503, 0.25, 0.4941], ["S", "2e", 0.1367, 0.25, 0.6774], ["S", "2e", 0.3528, 0.25, 0.3268]], "relaxed_in": "r²SCAN", "starting_structure": "a calculated one from the Alexandria database"}, "ground_state": {"method": "r²SCAN", "program": "dft", "energy_above_hull_meV_per_atom": 58, "magnetic_order": "none"}, "notes_on_the_results": {"notes": ["By Löwdin's projections, Cu's d orbitals hold 9.75 electrons, and dxy + dx²−y² − (dxz + dyz)/2 − dz² is +0.17, with z along the axis of Vzz. These counts move charge from anions to cations, so they compare only between sites with like neighbours, and to about 0.03 electron. A positive imbalance makes Vzz more positive, but uneven p orbitals, which aren't counted, often outweigh it."]}, "run_times": {"this_property": ["r²SCAN single point with electric field gradients (8 atoms, 280 k-points): 19 s on 4 vCPUs (AMD EPYC).", "r²SCAN single point (8 atoms, 280 k-points): 21 s on 4 vCPUs (AMD EPYC).", "Together these used 2.7 vCPU-minutes."]}}